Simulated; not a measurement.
{"series": "recombinative desorption, as the cover of the other sites changes (reaction: H* + H* → H₂(g); crystal: Si₀.₇₅Ge₀.₂₅; face: (001)-2×1; strain: that of growth on Si; at the two atoms of one dimer (Ge–H and Ge–H))", "what_changes": "the cover of the other sites", "about": "These values are gathered from the members' own records, and the series may have further members that aren't given here. A pair of members is compared in the methods that have both. The methods disagree on it if two put it in opposite orders, each by more than any stated margin, and it's otherwise too close to tell if one is within that margin. Signs are counted likewise. A percentage is null where the mean size is within the margin. Agreement between methods doesn't show that they're right.", "quantities": [{"quantity": "the barrier from the lowest earlier minimum on the surface to the saddle, in eV", "methods_and_checks": [{"for": ["H"], "about": "Plane-wave PAW DFT on slabs in the DFT code, with no zero-point terms. A learned potential proposed the structures, r²SCAN+rVV10 converged them, and any other method is a single point on those. This sort of step missed our check against measurements. Against 6 measured barriers to the desorption of H₂ from Si, Ge and diamond, and of HCl and HBr from Ge, with zero-point terms added and the lowest of our mechanisms for each, r²SCAN+rVV10 was off by 0.33 eV on average (15% of their mean size), and too high in 4. On the same structures the error was 0.34 eV (15%) in HSE06-D3(BJ), 0.43 eV (19%) in rev-vdW-DF2, 0.49 eV (21%) in RPBE. Of 8 differences over 0.3 eV between those cases, r²SCAN+rVV10 had the right sign in 8, and was off by 0.63 eV (39%) on average. Most of the references rest on desorption peaks with an assumed prefactor, and are uncertain by about 15%. The largest misses, on diamond, are each for one mechanism. RPBE has no dispersion term, so can put a state that dispersion binds, as it does a large adsorbed molecule, far too high. The methods' agreement is therefore also counted without it. A value “on a cluster” is a hybrid's on the slab, corrected to the named method on a cluster that is cut from it, and so isn't independent of that hybrid's."}, {"for": ["none"], "about": "Plane-wave PAW DFT on slabs in the DFT code, with no zero-point terms. A learned potential proposed the structures, r²SCAN+rVV10 converged them, and any other method is a single point on those. This sort of step missed our check against measurements. Against 6 measured barriers to the desorption of H₂ from Si, Ge and diamond, and of HCl and HBr from Ge, with zero-point terms added and the lowest of our mechanisms for each, r²SCAN+rVV10 was off by 0.33 eV on average (15% of their mean size), and too high in 4. On the same structures the error was 0.34 eV (15%) in HSE06-D3(BJ), 0.43 eV (19%) in rev-vdW-DF2, 0.49 eV (21%) in RPBE. Of 8 differences over 0.3 eV between those cases, r²SCAN+rVV10 had the right sign in 8, and was off by 0.63 eV (39%) on average. Most of the references rest on desorption peaks with an assumed prefactor, and are uncertain by about 15%. The largest misses, on diamond, are each for one mechanism. RPBE has no dispersion term, so can put a state that dispersion binds, as it does a large adsorbed molecule, far too high. The methods' agreement is therefore also counted without it."}], "members": [{"member": "H", "r²SCAN+rVV10": 2.27, "CCSD(T) on a cluster": 2.52, "HSE06-D3(BJ)": 2.28, "rev-vdW-DF2": 2.01, "RPBE": 2.05, "ωB97M-V": 2.56}, {"member": "none", "note": "Its own record lists a doubt.", "r²SCAN+rVV10": 2.0, "HSE06-D3(BJ)": 2.01, "rev-vdW-DF2": 1.76, "RPBE": 1.78}], "agreement": {"margin": 0.03, "all methods but CCSD(T) on a cluster and RPBE": {"on_each_member's_sign": {"agree": 2, "disagree": 0}, "on_each_pair's_order": {"agree": 1, "disagree": 0}}, "all methods": {"on_each_member's_sign": {"agree": 2, "disagree": 0}, "on_each_pair's_order": {"agree": 1, "disagree": 0}}, "HSE06-D3(BJ) against r²SCAN+rVV10": {"on_each_member's_sign": {"agree": 2, "disagree": 0}, "on_each_pair's_order": {"agree": 1, "disagree": 0}, "mean_difference": 0.01, "mean_absolute_difference_as_percent_of_the_mean_size": 0.5, "mean_absolute_difference_in_changes_between_members_as_percent_of_their_mean_size": 0.0}, "rev-vdW-DF2 against r²SCAN+rVV10": {"on_each_member's_sign": {"agree": 2, "disagree": 0}, "on_each_pair's_order": {"agree": 1, "disagree": 0}, "mean_difference": -0.25, "mean_absolute_difference_as_percent_of_the_mean_size": 11.7, "mean_absolute_difference_in_changes_between_members_as_percent_of_their_mean_size": 7.4}, "RPBE against r²SCAN+rVV10": {"on_each_member's_sign": {"agree": 2, "disagree": 0}, "on_each_pair's_order": {"agree": 1, "disagree": 0}, "mean_difference": -0.22, "mean_absolute_difference_as_percent_of_the_mean_size": 10.3, "mean_absolute_difference_in_changes_between_members_as_percent_of_their_mean_size": 0.0}}}, {"quantity": "the largest rise on the whole way from the reactants to the products, any desorption included, in eV", "methods_and_checks": [{"for": ["H"], "about": "Plane-wave PAW DFT on slabs in the DFT code, with no zero-point terms. A learned potential proposed the structures, r²SCAN+rVV10 converged them, and any other method is a single point on those. This sort of step missed our check against measurements. Against 6 measured barriers to the desorption of H₂ from Si, Ge and diamond, and of HCl and HBr from Ge, with zero-point terms added and the lowest of our mechanisms for each, r²SCAN+rVV10 was off by 0.33 eV on average (15% of their mean size), and too high in 4. On the same structures the error was 0.34 eV (15%) in HSE06-D3(BJ), 0.43 eV (19%) in rev-vdW-DF2, 0.49 eV (21%) in RPBE. Of 8 differences over 0.3 eV between those cases, r²SCAN+rVV10 had the right sign in 8, and was off by 0.63 eV (39%) on average. Most of the references rest on desorption peaks with an assumed prefactor, and are uncertain by about 15%. The largest misses, on diamond, are each for one mechanism. RPBE has no dispersion term, so can put a state that dispersion binds, as it does a large adsorbed molecule, far too high. The methods' agreement is therefore also counted without it. A value “on a cluster” is a hybrid's on the slab, corrected to the named method on a cluster that is cut from it, and so isn't independent of that hybrid's."}, {"for": ["none"], "about": "Plane-wave PAW DFT on slabs in the DFT code, with no zero-point terms. A learned potential proposed the structures, r²SCAN+rVV10 converged them, and any other method is a single point on those. This sort of step missed our check against measurements. Against 6 measured barriers to the desorption of H₂ from Si, Ge and diamond, and of HCl and HBr from Ge, with zero-point terms added and the lowest of our mechanisms for each, r²SCAN+rVV10 was off by 0.33 eV on average (15% of their mean size), and too high in 4. On the same structures the error was 0.34 eV (15%) in HSE06-D3(BJ), 0.43 eV (19%) in rev-vdW-DF2, 0.49 eV (21%) in RPBE. Of 8 differences over 0.3 eV between those cases, r²SCAN+rVV10 had the right sign in 8, and was off by 0.63 eV (39%) on average. Most of the references rest on desorption peaks with an assumed prefactor, and are uncertain by about 15%. The largest misses, on diamond, are each for one mechanism. RPBE has no dispersion term, so can put a state that dispersion binds, as it does a large adsorbed molecule, far too high. The methods' agreement is therefore also counted without it."}], "members": [{"member": "H", "r²SCAN+rVV10": 2.27, "CCSD(T) on a cluster": 2.52, "HSE06-D3(BJ)": 2.28, "rev-vdW-DF2": 2.01, "RPBE": 2.05, "ωB97M-V": 2.56}, {"member": "none", "note": "Its own record lists a doubt.", "r²SCAN+rVV10": 2.0, "HSE06-D3(BJ)": 2.01, "rev-vdW-DF2": 1.76, "RPBE": 1.78}], "agreement": {"margin": 0.03, "all methods but CCSD(T) on a cluster and RPBE": {"on_each_member's_sign": {"agree": 2, "disagree": 0}, "on_each_pair's_order": {"agree": 1, "disagree": 0}}, "all methods": {"on_each_member's_sign": {"agree": 2, "disagree": 0}, "on_each_pair's_order": {"agree": 1, "disagree": 0}}, "HSE06-D3(BJ) against r²SCAN+rVV10": {"on_each_member's_sign": {"agree": 2, "disagree": 0}, "on_each_pair's_order": {"agree": 1, "disagree": 0}, "mean_difference": 0.01, "mean_absolute_difference_as_percent_of_the_mean_size": 0.5, "mean_absolute_difference_in_changes_between_members_as_percent_of_their_mean_size": 0.0}, "rev-vdW-DF2 against r²SCAN+rVV10": {"on_each_member's_sign": {"agree": 2, "disagree": 0}, "on_each_pair's_order": {"agree": 1, "disagree": 0}, "mean_difference": -0.25, "mean_absolute_difference_as_percent_of_the_mean_size": 11.7, "mean_absolute_difference_in_changes_between_members_as_percent_of_their_mean_size": 7.4}, "RPBE against r²SCAN+rVV10": {"on_each_member's_sign": {"agree": 2, "disagree": 0}, "on_each_pair's_order": {"agree": 1, "disagree": 0}, "mean_difference": -0.22, "mean_absolute_difference_as_percent_of_the_mean_size": 10.3, "mean_absolute_difference_in_changes_between_members_as_percent_of_their_mean_size": 0.0}}}, {"quantity": "the reaction energy, in eV", "methods_and_checks": [{"for": ["H"], "about": "Plane-wave PAW DFT on slabs in the DFT code, with no zero-point terms. A learned potential proposed the structures, r²SCAN+rVV10 converged them, and any other method is a single point on those. This sort of step missed our check against measurements. Against 6 measured barriers to the desorption of H₂ from Si, Ge and diamond, and of HCl and HBr from Ge, with zero-point terms added and the lowest of our mechanisms for each, r²SCAN+rVV10 was off by 0.33 eV on average (15% of their mean size), and too high in 4. On the same structures the error was 0.34 eV (15%) in HSE06-D3(BJ), 0.43 eV (19%) in rev-vdW-DF2, 0.49 eV (21%) in RPBE. Of 8 differences over 0.3 eV between those cases, r²SCAN+rVV10 had the right sign in 8, and was off by 0.63 eV (39%) on average. Most of the references rest on desorption peaks with an assumed prefactor, and are uncertain by about 15%. The largest misses, on diamond, are each for one mechanism. RPBE has no dispersion term, so can put a state that dispersion binds, as it does a large adsorbed molecule, far too high. The methods' agreement is therefore also counted without it. A value “on a cluster” is a hybrid's on the slab, corrected to the named method on a cluster that is cut from it, and so isn't independent of that hybrid's."}, {"for": ["none"], "about": "Plane-wave PAW DFT on slabs in the DFT code, with no zero-point terms. A learned potential proposed the structures, r²SCAN+rVV10 converged them, and any other method is a single point on those. This sort of step missed our check against measurements. Against 6 measured barriers to the desorption of H₂ from Si, Ge and diamond, and of HCl and HBr from Ge, with zero-point terms added and the lowest of our mechanisms for each, r²SCAN+rVV10 was off by 0.33 eV on average (15% of their mean size), and too high in 4. On the same structures the error was 0.34 eV (15%) in HSE06-D3(BJ), 0.43 eV (19%) in rev-vdW-DF2, 0.49 eV (21%) in RPBE. Of 8 differences over 0.3 eV between those cases, r²SCAN+rVV10 had the right sign in 8, and was off by 0.63 eV (39%) on average. Most of the references rest on desorption peaks with an assumed prefactor, and are uncertain by about 15%. The largest misses, on diamond, are each for one mechanism. RPBE has no dispersion term, so can put a state that dispersion binds, as it does a large adsorbed molecule, far too high. The methods' agreement is therefore also counted without it."}], "members": [{"member": "H", "r²SCAN+rVV10": 1.49, "CCSD(T) on a cluster": 1.56, "HSE06-D3(BJ)": 1.49, "rev-vdW-DF2": 1.11, "RPBE": 0.98, "ωB97M-V": 1.65}, {"member": "none", "note": "Its own record lists a doubt.", "r²SCAN+rVV10": 1.27, "HSE06-D3(BJ)": 1.25, "rev-vdW-DF2": 0.9, "RPBE": 0.75}], "agreement": {"margin": 0.03, "all methods but CCSD(T) on a cluster and RPBE": {"on_each_member's_sign": {"agree": 2, "disagree": 0}, "on_each_pair's_order": {"agree": 1, "disagree": 0}}, "all methods": {"on_each_member's_sign": {"agree": 2, "disagree": 0}, "on_each_pair's_order": {"agree": 1, "disagree": 0}}, "HSE06-D3(BJ) against r²SCAN+rVV10": {"on_each_member's_sign": {"agree": 2, "disagree": 0}, "on_each_pair's_order": {"agree": 1, "disagree": 0}, "mean_difference": -0.01, "mean_absolute_difference_as_percent_of_the_mean_size": 0.7, "mean_absolute_difference_in_changes_between_members_as_percent_of_their_mean_size": 9.1}, "rev-vdW-DF2 against r²SCAN+rVV10": {"on_each_member's_sign": {"agree": 2, "disagree": 0}, "on_each_pair's_order": {"agree": 1, "disagree": 0}, "mean_difference": -0.375, "mean_absolute_difference_as_percent_of_the_mean_size": 27.2, "mean_absolute_difference_in_changes_between_members_as_percent_of_their_mean_size": 4.5}, "RPBE against r²SCAN+rVV10": {"on_each_member's_sign": {"agree": 2, "disagree": 0}, "on_each_pair's_order": {"agree": 1, "disagree": 0}, "mean_difference": -0.515, "mean_absolute_difference_as_percent_of_the_mean_size": 37.3, "mean_absolute_difference_in_changes_between_members_as_percent_of_their_mean_size": 4.5}}}]}